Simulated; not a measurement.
{"formula": "Rb2TeI6", "space_group": "Fm-3m", "property": "cell", "units": {"volume": "Å³ per atom", "a": "Å"}, "notes": ["A calculated cell leaves out zero-point and thermal expansion, unless its method names them.", "The starting structure is a calculated one from the Materials Cloud three-dimensional crystals database, as copied in the data set Massive Atomic Diversity, with 9 atoms in the primitive cell.", "A method without structure_from relaxed the crystal itself. Its time sums all of its runs on this crystal, with any search of magnetic orders. A method with structure_from starts from that ground state, whose runs its time leaves out, and so does one with relaxed_again_from, which then relaxes the crystal by its own method. Runs on elements and free atoms, which many crystals share, are mostly left out too. Machines differ, so like runs' times can differ severalfold. K-points are counted before symmetry."], "calculated": {"the local density approximation": [{"method": "LDA", "program": "our DFT code", "values": {"volume": 39.67, "a": 11.261}, "vCPU_hours": 0.059, "longest_run": "Our DFT code, LDA single point with band energies (9 atoms, 4×4×4 k-mesh, bands at 33 k-points): 16 s on 4 vCPUs (Intel Xeon)"}], "GGAs": [{"method": "AM05", "program": "VASP 6.6.1", "values": {"volume": 45.86, "a": 11.819}}, {"method": "BLYP", "program": "our DFT code", "values": {"volume": 53.17, "a": 12.416}, "vCPU_hours": 0.06, "longest_run": "Our DFT code, BLYP relaxation (9 atoms, 5×5×5 k-mesh, 2 steps): 14 s on 4 vCPUs (Intel Xeon)"}, {"method": "PBE", "program": "VASP 6.6.1", "values": {"volume": 47.09, "a": 11.923}}, {"method": "PBE", "program": "our DFT code", "values": {"volume": 47.19, "a": 11.932}, "vCPU_hours": 0.041, "longest_run": "Our DFT code, PBE relaxation (9 atoms, 3×3×3 k-mesh, 6 steps): 9 s on 4 vCPUs (AMD EPYC)"}, {"method": "PBEsol", "program": "our DFT code", "values": {"volume": 42.39, "a": 11.513}, "vCPU_hours": 0.048, "longest_run": "Our DFT code, PBEsol relaxation (9 atoms, 5×5×5 k-mesh, 5 steps): 16 s on 4 vCPUs (Intel Xeon)"}, {"method": "PBEsol", "program": "VASP 6.6.1", "values": {"volume": 42.45, "a": 11.518}}, {"method": "revPBE", "program": "our DFT code", "values": {"volume": 53.31, "a": 12.427}, "vCPU_hours": 0.06, "longest_run": "Our DFT code, revPBE single point with band energies (9 atoms, 3×3×3 k-mesh, bands at 22 k-points): 16 s on 4 vCPUs (Intel Xeon)"}, {"method": "RPBE", "program": "our DFT code", "values": {"volume": 54.38, "a": 12.51}, "vCPU_hours": 0.07, "longest_run": "Our DFT code, RPBE relaxation (9 atoms, 5×5×5 k-mesh, 2 steps): 15 s on 4 vCPUs (Intel Xeon)"}], "GGAs with dispersion forces": [{"method": "BEEF-vdW", "program": "VASP 6.6.1", "values": {"volume": 48.29, "a": 12.024}}, {"method": "optB86b-vdW", "program": "VASP 6.6.1", "values": {"volume": 43.01, "a": 11.569}}, {"method": "optB88-vdW", "program": "VASP 6.6.1", "values": {"volume": 43.7, "a": 11.63}}, {"method": "PBE+D3", "program": "our DFT code", "values": {"volume": 43.04, "a": 11.572}, "vCPU_hours": 0.047, "longest_run": "Our DFT code, PBE+D3 single point with band energies (9 atoms, 3×3×3 k-mesh, bands at 22 k-points): 12 s on 4 vCPUs (AMD EPYC)"}, {"method": "rev-vdW-DF2", "program": "VASP 6.6.1", "values": {"volume": 43.21, "a": 11.587}}, {"method": "revPBE+D3", "program": "our DFT code", "values": {"volume": 43.38, "a": 11.602}, "vCPU_hours": 0.047, "longest_run": "Our DFT code, revPBE+D3 single point with band energies (9 atoms, 3×3×3 k-mesh, bands at 22 k-points): 13 s on 4 vCPUs (AMD EPYC)"}, {"method": "rVV10", "program": "VASP 6.6.1", "values": {"volume": 43.88, "a": 11.647}}, {"method": "vdW-DF-cx", "program": "VASP 6.6.1", "values": {"volume": 42.82, "a": 11.552}}, {"method": "vdW-DF2", "program": "VASP 6.6.1", "values": {"volume": 48.22, "a": 12.018}}, {"method": "vdW-DF3-opt2", "program": "VASP 6.6.1", "values": {"volume": 42.53, "a": 11.526}}], "meta-GGAs": [{"method": "LAK", "program": "VASP 6.6.1", "values": {"volume": 45.9, "a": 11.822}}, {"method": "MS2", "program": "VASP 6.6.1", "values": {"volume": 44.72, "a": 11.72}}, {"method": "revTPSS", "program": "VASP 6.6.1", "values": {"volume": 45.48, "a": 11.786}}, {"method": "r²SCAN", "program": "our DFT code", "values": {"volume": 45.36, "a": 11.776}, "vCPU_hours": 0.063, "longest_run": "Our DFT code, r²SCAN single point with band energies (9 atoms, 3×3×3 k-mesh, bands at 22 k-points): 15 s on 4 vCPUs (Intel Xeon)"}, {"method": "r²SCAN", "program": "VASP 6.6.1", "values": {"volume": 45.29, "a": 11.77}}, {"method": "r²SCAN", "program": "ABINIT 10.8.3", "values": {"volume": 45.37, "a": 11.776}}, {"method": "r²SCAN+D3", "program": "our DFT code", "values": {"volume": 43.66, "a": 11.627}, "vCPU_hours": 0.062, "longest_run": "Our DFT code, r²SCAN+D3 single point with band energies (9 atoms, 3×3×3 k-mesh, bands at 22 k-points): 16 s on 4 vCPUs (Intel Xeon)"}, {"method": "r²SCAN+D4", "program": "our DFT code", "values": {"volume": 44.12, "a": 11.667}, "vCPU_hours": 0.051, "longest_run": "Our DFT code, r²SCAN+D4 single point with band energies (9 atoms, 3×3×3 k-mesh, bands at 22 k-points): 15 s on 4 vCPUs (Intel Xeon)"}, {"method": "r²SCAN+rVV10", "program": "our DFT code", "values": {"volume": 43.12, "a": 11.579}, "vCPU_hours": 0.082, "longest_run": "Our DFT code, r²SCAN+rVV10 relaxation (9 atoms, 3×3×3 k-mesh, 6 steps): 14 s on 4 vCPUs (AMD EPYC)"}], "hybrid functionals": [{"method": "B3LYP", "program": "our DFT code", "values": {"volume": 50.26, "a": 12.185}, "vCPU_hours": 0.67, "longest_run": "Our DFT code, B3LYP relaxation (9 atoms, 16 k-points, 5 steps): 88 s on 16 vCPUs (Intel Xeon)"}, {"method": "HSE06", "program": "our DFT code", "values": {"volume": 45.98, "a": 11.829}, "vCPU_hours": 0.54, "longest_run": "Our DFT code, HSE06 single point with band energies (9 atoms, 3×3×3 k-mesh, bands at 2 k-points): 45 s on 16 vCPUs (Intel Xeon)"}, {"method": "HSE06", "program": "VASP 6.6.1", "values": {"volume": 46.18, "a": 11.846}}, {"method": "HSE06+D3", "program": "our DFT code", "values": {"volume": 40.92, "a": 11.378}, "vCPU_hours": 0.28, "longest_run": "Our DFT code, HSE06+D3 relaxation (9 atoms, 16 k-points, 5 steps): 22 s on 16 vCPUs (AMD EPYC)"}, {"method": "HSEsol", "program": "our DFT code", "values": {"volume": 42.62, "a": 11.534}, "vCPU_hours": 1.0, "longest_run": "Our DFT code, HSEsol relaxation (9 atoms, 16 k-points, 5 steps): 2.7 min on 16 vCPUs (Intel Xeon)"}, {"method": "PBE0", "program": "our DFT code", "values": {"volume": 45.83, "a": 11.816}, "vCPU_hours": 0.56, "longest_run": "Our DFT code, PBE0 relaxation (9 atoms, 16 k-points, 6 steps): 69 s on 16 vCPUs (AMD EPYC)"}, {"method": "r²SCAN0", "program": "our DFT code", "values": {"volume": 44.62, "a": 11.712}, "vCPU_hours": 0.33, "longest_run": "Our DFT code, r²SCAN0 relaxation (9 atoms, 16 k-points, 5 steps): 33 s on 16 vCPUs (AMD EPYC)"}, {"method": "r²SCANh", "program": "our DFT code", "values": {"volume": 45.08, "a": 11.751}, "vCPU_hours": 0.45, "longest_run": "Our DFT code, r²SCANh relaxation (9 atoms, 16 k-points, 4 steps): 57 s on 16 vCPUs (AMD EPYC)"}]}, "without_a_value": [{"methods": ["SCAN in VASP"], "why": "Our set-up doesn't run it."}, {"methods": ["r²SCAN-L in VASP"], "why": "Our set-up doesn't run it."}, {"methods": ["OFR2 in VASP"], "why": "Our set-up doesn't run it."}]}